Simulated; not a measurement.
{"formula": "NaRhZrO4", "space_group": "Imma", "property": "point defect", "of": {"defect": "interstitial O"}, "method": {"name": "HSE06 supercell at one k-point, with the atoms held where r²SCAN left them after a search in PBEsol, and corrected for its size", "program": "VASP 6.6.1, with our DFT code for the band gap and the permittivities, and pydefect 0.10.1 for the correction"}, "notes": ["Charges from 0 to −2 were calculated, in a supercell of 84 atoms whose images lie 10.7 Å apart. There, at one mean-value k-point, away from Γ, VASP relaxed nine defect structures with PBEsol, and then, with r²SCAN, the best at each charge that the defect held. A relaxation stops, often at its first step in the second functional, once it is predicted to gain under 4 meV more in the first or 8 meV in the second, and that gain is counted. One that runs out of steps may have up to 50 meV left. The size correction (after Kumagai and Oba) uses a static permittivity of 17 to 20 by axis.", "Each charge's spin was chosen at a k-point that splits degenerate levels, and in PBEsol unless another came close there, so a higher one may be the true one. Only its likeliest places were calculated, so a lower one may have been missed. Only the nearest neighbours are listed, so longer bonds may be left out.", "In such a compound of Rh, HSE06's gap may be too wide as well as too narrow, and the levels' depths err with it.", "The remaining notes are on the crystal's structure and ground state.", "In our tests on compounds of Rh, Ir, Pd, Pt or Au with oxygen or a halogen, the gap in r²SCAN was typically 30 to 50% narrower than HSE06's, which may itself be too wide."], "caution": "Some of these results are doubtful; see the notes after them.", "structure": {"cell": {"a": 6.469, "b": 6.528, "c": 8.451}, "sites": [["Na", "4e", 0, 0.25, 0.6178], ["Rh", "4c", 0.25, 0.25, 0.25], ["Zr", "4a", 0, 0, 0], ["O", "8h", 0, 0.0485, 0.2469], ["O", "8i", 0.2067, 0.25, 0.0043]], "relaxed_in": "r²SCAN", "starting_structure": "a calculated one from the Alexandria database"}, "values": {"host_band_gap_eV": 3.08, "stable_charges": null, "transition_levels": [{"charges": "0/-1", "above_valence_band_eV": 1.72, "below_conduction_band_eV": 1.36}, {"charges": "-1/-2", "above_valence_band_eV": 2.27, "below_conduction_band_eV": 0.81}]}, "ground_state": {"method": "r²SCAN", "program": "our DFT code", "energy_above_hull_meV_per_atom": 107, "magnetic_order": "none"}, "notes_on_the_results": {"notes": ["VASP then ran HSE06 on four of the defect's structures and on the perfect cell, with the atoms held. Those are the states that were stable in r²SCAN or might become so, and the hybrid hasn't tested any other charge. The valence-band top is the perfect cell's highest level, moved by r²SCAN's step from its k-point to the true top, and the gap of 3.1 eV is HSE06's by our DFT code.", "The study in r²SCAN has these doubts. A separate search, for the crystal's doping limits, found this defect lower, with a formation energy at the valence-band top of 7.27 eV at a charge of −3. So which charges are stable isn't settled, nor is any level or energy that this undercuts. The hybrid ran only on its structures, so a level beside a charge of −3 isn't settled here either.", "As the Fermi level rises through the gap, the defect's charge seems to go from 0 to −1, then −2. (0/−1) lies 1.72 eV above the valence-band top and 1.36 eV below the conduction-band bottom. (−1/−2) lies 2.27 eV above the valence-band top and 0.81 eV below the conduction-band bottom. No positive state was found to be stable in the gap.", "Counting from the valence-band top, the study from r²SCAN's energies, in the same gap, has (0/−1) at 1.41 eV; (−1/−2) at 2.00 eV.", "At a charge of −2, it has 2 Zr at 2.14 to 2.21 Å, 2 Na at 2.18 Å and 4 O at 2.31 to 2.51 Å. At a charge of −1, with one unpaired electron and 77% of the atoms' spin on two O, it has 1 Rh at 1.92 Å, 1 Zr at 2.09 Å, 1 O at 2.19 Å and 1 Na at 2.27 Å, and one O atom has moved 1.2 Å away from it. At a charge of 0, it has 1 O at 1.59 Å and 1 Rh at 1.94 Å, and one O atom has moved 0.9 Å away from it.", "At a charge of 0, HSE06 leaves a force of 2.0 eV/Å, net of any in the perfect cell, on an atom, so that state might gain up to some tenths of an eV by relaxing.", "No run was made at a positive charge, since the search stops where PBEsol shows no level of the defect's own for more holes, so such a state isn't ruled out."], "on_the_method": {"known_error": "This sort of defect wasn't checked systematically, but donors' levels deeper than 0.1 eV were 0.3 eV from measured ones on average, and anion vacancies' 0.5 eV."}}, "run_times": {"this_property": ["Our DFT code, r²SCAN single point (14 atoms, 4×4×4 k-mesh): 6 s on 4 vCPUs (Intel Xeon).", "Our DFT code, HSE06 single point with band energies (14 atoms, 4×4×4 k-mesh, bands at 4 k-points): 80 s on 16 vCPUs (Intel Xeon).", "Our DFT code, r²SCAN single point with band energies (14 atoms, 5×5×5 k-mesh, bands at 4 k-points): 10 s on 4 vCPUs (Intel Xeon).", "Our DFT code, r²SCAN DFPT Γ-point phonons, permittivity and Born charges with their ground state (14 atoms, 96 k-points, further k-points of its own for the field's response): 65 s on 16 vCPUs (Intel Xeon).", "pydefect, finite-size charge corrections, 18 runs: 2 to 5 s each on 4 vCPUs (AMD EPYC), summing to 55 s.", "Its runs, timed or not, include those on the perfect crystal, and the semilocal search for the defect's structures."]}}